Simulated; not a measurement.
{"formula": "TiNbB2", "space_group": "Amm2", "property": "relaxed structure and formation energy", "method": {"name": "r²SCAN", "program": "dft", "known_error": "On alloys and other crystals with few anions or none in our tests, it missed measured formation enthalpies by 0.05 eV per atom and volumes by 1.5% on average. Its competing phases and elements may have used any of our builds. Put on one zero, their energies agreed within 0.13 meV per atom in nine of ten, but about one magnetic run in fifty ended in another state."}, "notes": ["A learned potential took the relaxation's first steps, and DFT finished it. No distortion of lower symmetry was looked for, except any that an order of spins or orbitals brings, so the crystal may be unstable against one.", "The hull is built from a list of measured and predicted phases of these elements, in the same method. Most of those were relaxed by a learned potential and then loosely by DFT, which in a few left the potential's cell as it was.", "In our tests the cohesive energies of 22 transition metals missed by 0.4 eV per atom on average, and a compound carries its elements' errors in proportion.", "The states at the Fermi level are averaged over about 0.1 eV.", "A label such as B1 counts that element's sites, in the structure's order.", "The formation energy is relative to ω-Ti (lower in r²SCAN than its usual form), bcc Nb and α-rhombohedral B.", "Our list of phases has no other structure of this formula, so none was compared.", "The relaxed crystal is itself among the listed phases, one from the Materials Project."], "values": {"formation_energy_eV_per_atom": -0.88, "energy_above_hull_meV_per_atom": 0, "cohesive_energy_eV_per_atom": 6.75, "band_gap_eV": 0.0, "states_at_fermi_level_per_eV_per_atom": 0.4, "unenhanced_sommerfeld_coefficient_mJ_per_K2_per_mol_of_atoms": 0.94, "density_g_per_cm3": 6.13, "volume_Å3_per_atom": 10.99, "magnetic_order": "none", "dimensions_of_bonding": 3, "is_polar": true, "nearest_neighbours_Å": {"B–B": 1.84, "Ti–B": 2.38, "Nb–B": 2.39}, "neighbours": {"Ti": "7 B (4 at 2.38, 2 at 2.39 and 1 at 2.58 Å), 6 Nb (4 at 2.89 and 2 at 2.95 Å) and 4 Ti (2 at 3.10 and 2 at 3.29 Å)", "Nb": "7 B (4 at 2.39, 2 at 2.41 and 1 at 2.56 Å), 6 Ti (4 at 2.89 and 2 at 2.95 Å) and 4 Nb (2 at 3.10 and 2 at 3.29 Å)", "B1": "2 B at 1.84 Å (115° apart), 4 Nb at 2.39 Å and 3 Ti (2 at 2.39 and 1 at 2.58 Å)", "B2": "2 B at 1.84 Å (115° apart), 4 Ti at 2.38 Å and 3 Nb (2 at 2.41 and 1 at 2.56 Å)"}, "lowest_mixture_of_other_formulas": [{"formula": "TiNb3B4", "space_group": "Pmm2", "share_of_atoms": 0.667, "formation_energy_eV_per_atom": -0.872, "structure_is_by_analogy": true}, {"formula": "TiB", "space_group": "Pnma", "share_of_atoms": 0.333, "formation_energy_eV_per_atom": -0.893, "structure_is_from": "the Materials Project"}], "energy_above_that_mixture_meV_per_atom": -1}, "structure": {"cell": {"a": 3.095, "b": 3.286, "c": 8.648}, "sites": [["Ti", "2a", 0, 0, 0], ["Nb", "2b", 0.5, 0, 0.2905], ["B", "2a", 0, 0, 0.7012], ["B", "2b", 0.5, 0, 0.5861]], "relaxed_in": "r²SCAN", "before_relaxation": {"source": "a calculated one from the Materials Project", "space_group": "Amm2", "cell": {"a": 3.1, "b": 3.297, "c": 8.664}, "sites": [["Ti", "2a", 0, 0, 0], ["Nb", "2b", 0.5, 0, 0.2909], ["B", "2a", 0, 0, 0.701], ["B", "2b", 0.5, 0, 0.5861]]}}, "notes_on_the_results": {"notes": ["No lower state came from starting with parallel or opposed spins."]}, "run_times": {"relaxation_and_ground_state": ["The learned potential PET-MAD, first guess at the structure, which DFT may not use (4 atoms): 12 s on 4 vCPUs (Intel Xeon).", "r²SCAN single point, 10 runs: from 4 s (4 atoms, 200 k-points, spin-polarised) to 13 s (8 atoms, 336 k-points, spin-polarised, light settings) on 4 vCPUs, summing to 80 s.", "r²SCAN relaxation, 2 runs (4 atoms, 6 steps): 11 s (864 k-points) and 48 s (4,800 k-points) on 4 vCPUs (Intel Xeon 6975P-C).", "r²SCAN single point with band energies (4 atoms, 972 k-points, bands at 712 k-points): 10 s on 4 vCPUs (AMD EPYC 9R45).", "Together these used 11 vCPU-minutes."]}}